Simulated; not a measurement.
{"formula": "Zr5NiRu4", "space_group": "P4/mmm", "property": "Mössbauer parameters", "of": {"nucleus": "99Ru"}, "method": {"name": "r²SCAN", "program": "dft", "known_error": "In our tests its isomer shifts missed 11 measured ones by 0.06 mm/s on average, of a range of 1.9."}, "notes": ["The parameters are for atoms at rest. Velocities are for the γ ray of 89.4 keV. The coupling is eQVzz, for the excited level's tabulated quadrupole moment Q of +231 mb (Stone, IAEA, INDC(NDS)-0833, 2021). A site's number counts its element's sites in the structure's order.", "The hyperfine field rests on the calculated magnetic order, leaves out its orbital and dipolar parts, which can be as large, and isn't given as a value. In our tests on two oxides, with parallel spins, it was 0.9 and 2.9 times the measured one.", "The isomer shift is against Ru metal, from the density at the nucleus by a straight line that is fitted to the measured shifts of 11 sites. Four of those are complex ions, which we calculated in salts of our own choice. We haven't compared this nucleus's calculated couplings with measured ones.", "The gradients are those of the magnetic state, whose order, uneven filling of the orbitals or slight distortion can give a site a gradient or an asymmetry that the structure's symmetry forbids.", "The remaining notes are on the crystal's structure and ground state.", "r²SCAN can give a metal moments that are too large, or that the real one lacks, and can choose the wrong order."], "caution": "Some of these results are doubtful; see the notes after them.", "structure": {"cell": {"a": 3.253, "c": 16.206}, "sites": [["Zr", "1a", 0, 0, 0], ["Zr", "2g", 0, 0, 0.2018], ["Zr", "2g", 0, 0, 0.4029], ["Ni", "1d", 0.5, 0.5, 0.5], ["Ru", "2h", 0.5, 0.5, 0.1009], ["Ru", "2h", 0.5, 0.5, 0.3025]], "relaxed_in": "r²SCAN", "starting_structure": "a calculated one from the Alexandria database"}, "values": {"sites": {"Ru1": {"isomer_shift_mm_per_s": -0.04, "quadrupole_coupling_mm_per_s": 0.03, "Vzz_1e21_V_per_m2": 0.38, "asymmetry": 0, "Vzz_axis": "along c", "contact_hyperfine_field_T": null}, "Ru2": {"isomer_shift_mm_per_s": -0.02, "quadrupole_coupling_mm_per_s": 0.02, "contact_hyperfine_field_T": null}}, "mean_isomer_shift_mm_per_s": -0.03}, "ground_state": {"method": "r²SCAN", "program": "dft", "energy_above_hull_meV_per_atom": 36, "magnetic_order": "antiferromagnetic"}, "notes_on_the_results": {"notes": ["At Ru1 the calculation gives a contact hyperfine field of size 1.4 T.", "At Ru2, a coarser mesh of k-points changes the quadrupole coupling by 0.02 mm/s.", "So its gradient, in 10²¹ V/m², isn't given as a value: Vzz = +0.31 along c and η = 0.", "At Ru2 the calculation gives a contact hyperfine field of size 9.7 T.", "By Löwdin's projections, Ru1's d orbitals hold 7.43 electrons, and dxy + dx²−y² − (dxz + dyz)/2 − dz² is −0.01, with z along the axis of Vzz; Ru2's d orbitals hold 7.43 electrons, and dxy + dx²−y² − (dxz + dyz)/2 − dz² is 0.00, with z along the axis of Vzz. These counts move charge from anions to cations, so they compare only between sites with like neighbours, and to about 0.03 electron. A positive imbalance makes Vzz more positive, but uneven p orbitals, which aren't counted, often outweigh it."]}, "run_times": {"this_property": ["r²SCAN single point with electric field gradients, 2 runs (20 atoms, spin-polarised): 1.8 min (256 k-points) and 2.2 min (675 k-points) on 16 vCPUs (AMD EPYC).", "r²SCAN single point (20 atoms, 256 k-points, spin-polarised): 1.7 min on 16 vCPUs (AMD EPYC).", "Together these used 91 vCPU-minutes."]}}